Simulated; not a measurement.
{"formula": "BeSiAsP", "space_group": "Cc", "property": "piezoelectric response", "method": {"name": "r²SCAN, from the Berry phases and stresses of strained cells, the Born charges and the vibrations at Γ, at 0 K", "program": "dft", "known_error": "In our tests of r²SCAN on three crystals like wurtzite, d₃₃ was 2 to 20% from the measured one, and a soft crystal's coefficients, or those whose electrons' and atoms' parts largely cancel, can be much further off."}, "notes": ["The coefficients are the independent ones of one domain, in Voigt's notation, with x along a and y in the plane of a and b. e is for a held strain, and d for a free crystal.", "The remaining notes are on the crystal's structure and ground state.", "The gap in r²SCAN is typically 20 to 30% too narrow, by our tests."], "caution": "Some of these results are doubtful; see the notes after them.", "structure": {"cell": {"a": 7.389, "b": 7.39, "c": 6.372, "beta": 125.22}, "sites": [["Be", "4a", 0, 0.133, 0], ["Si", "4a", 0.0134, 0.3807, 0.4999], ["As", "4a", 0.124, 0.1164, 0.7501], ["P", "4a", 0.1392, 0.3685, 0.2499]], "relaxed_in": "r²SCAN", "starting_structure": "a calculated one from the Open Quantum Materials Database"}, "values": {"largest_longitudinal_e_C_per_m2": 0.25, "largest_longitudinal_d_pC_per_N": 1.4, "largest_shear_d_pC_per_N": 2.2, "size_of_hydrostatic_d_pC_per_N": 0.4, "largest_longitudinal_g_mV_m_per_N": 15.0, "largest_thickness_coupling_k2_percent": 0.3, "largest_shear_thickness_coupling_k2_percent": 0.4, "largest_clamped_film_e31f_C_per_m2": 0.2, "largest_harvesting_figure_GPa": 0.4, "e_C_per_m2": {"e11": -0.06, "e12": -0.03, "e13": -0.03, "e15": 0.18, "e24": -0.18, "e26": 0.01, "e31": 0.15, "e32": -0.15, "e33": 0.0, "e35": -0.01}, "d_pC_per_N": {"d11": -0.3, "d12": -0.1, "d13": 0.0, "d15": 2.1, "d24": -2.1, "d26": 0.1, "d31": 0.9, "d32": -0.9, "d33": 0.0, "d35": -0.1}, "elastic_constants_GPa": {"C11": 192, "C12": 24.4, "C13": 57.2, "C22": 192, "C23": 57.3, "C33": 164, "C44": 85.3, "C55": 85.2, "C66": 52.8, "C15": 0.0, "C25": 0.0, "C35": -1.1, "C46": -0.9}}, "ground_state": {"method": "r²SCAN", "program": "dft", "energy_above_hull_meV_per_atom": 4, "magnetic_order": "none"}, "notes_on_the_results": {"notes": ["The longitudinal e is largest in size along (x, y, z) = (−0.83, 0.00, 0.55), at +0.25 C/m². Of that, +0.70 comes from the electrons with the atoms held, and −0.45 from the atoms' shifts, to which the vibration at 541 cm⁻¹ (74% Be and 14% P, by kinetic energy) gives −0.33.", "A plate's most nearly longitudinal thickness vibration has a coupling k² of up to 0.3%, with the plate's normal along (x, y, z) = (−0.85, 0.00, 0.53). Along it, the static permittivity with the cell held is 10.3, and the stiffness against stretching is 205 GPa. A shear thickness vibration's k² is up to 0.4%, with the normal along (x, y, z) = (1.00, 0.00, 0.03).", "In a film that its substrate holds in the plane, the transverse coefficient e₃₁,f, which is the charge on its faces for a stretch in the plane, is up to 0.20 C/m² in size, with the film's normal along (x, y, z) = (0.71, 0.71, 0.00). The harvesting figure e₃₁,f²/ε is up to 0.4 GPa, with the normal along (x, y, z) = (0.71, 0.71, 0.01), where the film's relative permittivity is 10.2.", "In size, the largest longitudinal d is 1.4 pC/N, along (x, y, z) = (−0.83, 0.00, 0.55). The largest voltage coefficient g of a plate with electrodes on its faces, which is d over the free crystal's permittivity, both along its normal, is 15.0 mV m/N, along (x, y, z) = (−0.84, 0.00, 0.54). The largest shear coefficient of any cut is 2.2 pC/N in size, with the field along (x, y, z) = (1.00, 0.00, 0.03), and the shear in a plane that contains the field. The hydrostatic coefficient, which is the polarisation that an equal pressure on all sides gives, is 0.4 pC/N in size.", "The electrons' and the atoms' parts largely cancel, so e and the figures that follow from it are rough."]}, "run_times": {"this_property": ["r²SCAN DFPT Γ-point phonons, permittivity and Born charges with their ground state (8 atoms, 147 k-points, 256-point k-mesh for the field's response in a reduced basis): 3.4 min on 16 vCPUs (AMD EPYC).", "r²SCAN single point with Berry-phase polarisation, 5 runs (8 atoms, 294 k-points): 18 to 19 s each on 4 vCPUs (AMD EPYC), summing to 91 s.", "r²SCAN single point with Berry-phase polarisation, 4 runs (8 atoms, 294 k-points): 9 to 31 s each on 16 vCPUs (AMD EPYC), summing to 69 s.", "Together these used 79 vCPU-minutes."]}}